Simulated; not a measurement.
{"formula": "YPd3Au2", "space_group": "Cmmm", "property": "electric field gradients and quadrupole couplings", "method": {"name": "r²SCAN", "program": "our DFT code", "known_error": "These runs use's own PAW data, which differ from the ground state's."}, "notes": ["The gradients are for atoms at rest. Vzz is the tensor's principal value of largest size. A coupling is the size of eQVzz/h, for the isotope's tabulated quadrupole moment Q (Stone, IAEA, INDC(NDS)-0833, 2021). A site's number counts its element's sites in the structure's order.", "Spin–orbit coupling is left out, which can move the gradients at and beside Au. In our tests it moved some heavy elements' by next to nothing, and Bi's in Bi₂Se₃ by over half."], "caution": "Some of these results are doubtful; see the notes after them.", "values": {"sites": {"Y": {"Vzz_1e21_V_per_m2": -1.46, "asymmetry": 0.01}, "Pd1": {"Vzz_1e21_V_per_m2": -12.4, "asymmetry": 0.05, "isotope": "105Pd", "quadrupole_coupling_size_MHz": 197, "highest_NQR_line_MHz": 59.1}, "Pd2": {"Vzz_1e21_V_per_m2": -4.44, "asymmetry": 0.07, "isotope": "105Pd", "quadrupole_coupling_size_MHz": 70.9, "highest_NQR_line_MHz": 21.2}, "Au": {"Vzz_1e21_V_per_m2": -12.4, "asymmetry": 0.27, "Vzz_axis": "along c", "isotope": "197Au", "quadrupole_coupling_size_MHz": 165, "highest_NQR_line_MHz": 83.3}}}, "structure": {"cell": {"a": 4.144, "b": 12.612, "c": 3.98}, "sites": [["Y", "2a", 0, 0, 0], ["Pd", "2c", 0.5, 0, 0.5], ["Pd", "4j", 0, 0.1704, 0.5], ["Au", "4i", 0, 0.3334, 0]], "relaxed_in": "r²SCAN", "starting_structure": "a calculated one from the Alexandria database"}, "ground_state": {"method": "r²SCAN", "program": "our DFT code", "energy_above_hull_meV_per_atom": 0, "magnetic_order": "none"}, "notes_on_the_results": {"notes": ["By Löwdin's projections in our DFT code, Au's d orbitals hold 9.69 electrons, and dxy + dx²−y² − (dxz + dyz)/2 − dz² is −0.02, with z along the axis of Vzz. These counts move charge from anions to cations, so they compare only between sites with like neighbours, and to about 0.03 electron. A positive imbalance makes Vzz more positive, but uneven p orbitals, which aren't counted, often outweigh it.", "The gradient at Pd1 and Pd2 is what is left of large parts that cancel. In our repeats of gradients over 0.3 × 10²¹ V/m² that passed our other checks, our DFT code's and VASP's sizes differed by over a quarter at 3 of 36 sites of Pd.", "The gradient at Au is less sure than the known error says. Those of linear gold(I) were 11 to 38% too small, and those of square-planar gold(III) up to 1.9 mm/s off, most of all where the measured one is near zero.", "At Y, Pd1 and Pd2, a coarser mesh of k-points may change the gradient by up to a quarter, or by 0.04 × 10²¹ V/m² where it is small."]}, "run_times": {"this_property": ["Our DFT code, r²SCAN single point with electric field gradients (6 atoms, 3,900 k-points): 2.5 min on 4 vCPUs (Intel Xeon).", "Our DFT code, r²SCAN single point with electric field gradients on a coarser k-mesh as a check (6 atoms, 1,650 k-points): 56 s on 4 vCPUs (Intel Xeon).", "Our DFT code, r²SCAN single point (6 atoms, 864 k-points): 34 s on 4 vCPUs (AMD EPYC).", "Together these used 16 vCPU-minutes."]}}